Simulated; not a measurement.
{"material": "amorphous Hf₀.₅In₀.₅O₁.₅N₀.₁₇ on GaN", "family": "amorphous insulators on GaN and silicon carbide", "design": {"channel": "GaN", "host": "Hf", "guest": "In", "share": 0.5, "nitrogen": 0.1}, "what": "one cell of amorphous Hf₀.₅In₀.₅O₁.₅N₀.₁₇", "formula": "Hf21In21N7O63", "method": "Quenched from the melt with the learned potential PET-MAD, which also gave the vibrations, and relaxed with its cell in r²SCAN (our DFT code). The gap with vibrations is from one snapshot, so its difference from the gap at rest is noisy. A gap is at Γ. It passes over one filled level for every 20 anions, and up to as many empty ones that are spread over fewer than ten atoms. The optical permittivity is from r²SCAN in VASP.", "check_against_measurements": {"summary": "Barriers for holes were compared with 18 photoemission values from three groups, mostly of simple oxides on GaN. A change of insulator within one group's values was 0.63 eV off, against 1.03 eV for predicting no change, but among the metal oxides alone it was hardly better than predicting no change. Barriers for electrons failed the same check (1.6 eV off, no better than no change), and oxynitrides, the interface's own dipole and the other properties are unchecked.", "properties": {"barrier for holes": {"bar": "missed, with an error in a change of 0.63 eV, where 0.5 was allowed and predicting no change gives 1.03", "least_change_taken_as_resolved": "0.65 eV"}}, "failed": {"barrier for electrons": "an error in a change of 1.63 eV, against a bar of 0.50 and 1.60 for predicting no change"}}, "known_limit": "Against 12 measured cases on GaN and SiC, ten of this method's conduction edges were within about 0.8 eV, as often high as low. MgO's was about 3 eV too low, and that of an oxide of Al and Ti 1.5 eV too high. So a change in the barrier for electrons between insulators was no better than predicting none.", "caveats": ["By our own rule, a cell is partly crystallised if its cations' strongest Bragg peak is over half a perfect crystal's. Glassy ones have 0.15 to 0.4 of it, and some lie between.", "The hybrid's gaps of these glasses can miss those of real films by about 2 eV either way. Silica's is 9.9 eV against a measured 8.9 (Afanas'ev and Stesmans, 2000), and MgO's barriers on GaN are 2.3 eV for holes and 0.1 for electrons, against a measured 1.2 and 2.8 (Supardan and colleagues, 2019)."], "quench_ps": 14.1, "partly_crystallised": false, "density_g_cm3": 7.839, "optical_permittivity_zz": 4.373, "gap_ev": {"r2scan": 2.347, "hse06": 3.282, "dielectric_dependent_pbe0": 3.833, "dielectric_dependent_pbe0_with_vibrations": 3.708}, "cations": {"Hf": {"anions_around": 6.333, "median_bond_angstrom": 2.128}, "In": {"anions_around": 5.0, "median_bond_angstrom": 2.15}}, "largest_force_left_ev_angstrom": 0.054, "structure_from_learned_potential": {"lattice_angstrom": [[11.555, 0.0, 0.0], [0.0, 11.555, 0.0], [0.0, 0.0, 11.555]], "sites_fractional": [["N", 0.3435, 0.5888, 0.3582], ["O", 0.4426, 0.8434, 0.9238], ["In", 0.2425, 0.3572, 0.6653], ["In", 0.3427, 0.0747, 0.6245], ["Hf", 0.3667, 0.5917, 0.7907], ["O", 0.1122, 0.4561, 0.4646], ["O", 0.1091, 0.3759, 0.1861], ["Hf", 0.4471, 0.0434, 0.3168], ["Hf", 0.4027, 0.8686, 0.0915], ["O", 0.3877, 0.5228, 0.9511], ["Hf", 0.4924, 0.2905, 0.7566], ["O", 0.4044, 0.2657, 0.0532], ["O", 0.8103, 0.9882, 0.4401], ["Hf", 0.7896, 0.9712, 0.6378], ["Hf", 0.9722, 0.2161, 0.0819], ["Hf", 0.7648, 0.2218, 0.7857], ["In", 0.2407, 0.5816, 0.0418], ["O", 0.3628, 0.0271, 0.793], ["Hf", 0.2897, 0.8663, 0.8149], ["O", 0.9223, 0.4994, 0.3091], ["O", 0.2343, 0.6801, 0.8644], ["O", 0.8393, 0.1045, 0.2084], ["In", 0.7369, 0.5902, 0.881], ["In", 0.036, 0.1645, 0.6486], ["O", 0.0829, 0.1127, 0.8164], ["O", 0.8268, 0.0574, 0.7991], ["O", 0.0655, 0.5884, 0.0112], ["Hf", 0.9845, 0.4935, 0.1416], ["O", 0.5973, 0.2081, 0.8663], ["O", 0.7722, 0.8408, 0.2107], ["O", 0.2894, 0.908, 0.2416], ["O", 0.9477, 0.7655, 0.4891], ["O", 0.1947, 0.7541, 0.464], ["O", 0.7839, 0.4009, 0.8515], ["In", 0.6207, 0.8782, 0.8976], ["In", 0.582, 0.7673, 0.6453], ["In", 0.9304, 0.3809, 0.4496], ["O", 0.6179, 0.4756, 0.9683], ["O", 0.0917, 0.4348, 0.7116], ["O", 0.9903, 0.0417, 0.0315], ["O", 0.629, 0.9192, 0.7255], ["Hf", 0.972, 0.9723, 0.8552], ["O", 0.0242, 0.2174, 0.4618], ["O", 0.3296, 0.057, 0.4473], ["N", 0.3244, 0.2778, 0.8011], ["O", 0.158, 0.1979, 0.0429], ["In", 0.3441, 0.6717, 0.5253], ["In", 0.8623, 0.6394, 0.3924], ["O", 0.2739, 0.5435, 0.6449], ["O", 0.2308, 0.9149, 0.6445], ["In", 0.166, 0.0192, 0.1369], ["O", 0.4798, 0.0248, 0.1447], ["O", 0.2916, 0.7347, 0.1065], ["O", 0.5349, 0.7808, 0.156], ["O", 0.3997, 0.7483, 0.7198], ["Hf", 0.1869, 0.15, 0.3941], ["Hf", 0.9188, 0.1019, 0.3682], ["N", 0.6255, 0.3001, 0.1189], ["Hf", 0.0876, 0.8708, 0.5481], ["O", 0.603, 0.4121, 0.4584], ["N", 0.8021, 0.2461, 0.4189], ["In", 0.536, 0.5663, 0.3656], ["O", 0.4795, 0.2008, 0.6067], ["O", 0.2906, 0.1255, 0.2391], ["O", 0.7378, 0.8151, 0.5503], ["O", 0.2686, 0.9763, 0.9955], ["O", 0.5455, 0.9159, 0.38], ["O", 0.3211, 0.4509, 0.1587], ["O", 0.1206, 0.6008, 0.2323], ["O", 0.6579, 0.331, 0.6705], ["Hf", 0.6356, 0.2419, 0.5116], ["In", 0.9609, 0.42, 0.8222], ["Hf", 0.2633, 0.2794, 0.1573], ["In", 0.8313, 0.9545, 0.0876], ["O", 0.5619, 0.1654, 0.3638], ["O", 0.117, 0.8748, 0.8447], ["Hf", 0.7635, 0.3766, 0.0275], ["In", 0.2469, 0.7358, 0.2838], ["O", 0.0617, 0.1328, 0.2465], ["Hf", 0.2108, 0.4768, 0.321], ["O", 0.8967, 0.5411, 0.5515], ["Hf", 0.8645, 0.7032, 0.6539], ["O", 0.974, 0.9944, 0.6327], ["O", 0.8704, 0.3334, 0.1709], ["O", 0.0534, 0.7252, 0.6755], ["Hf", 0.7026, 0.8559, 0.375], ["In", 0.5648, 0.1469, 0.0384], ["O", 0.9226, 0.8431, 0.9686], ["Hf", 0.4898, 0.4297, 0.0729], ["O", 0.829, 0.2159, 0.97], ["N", 0.519, 0.6456, 0.5323], ["O", 0.2064, 0.1959, 0.5805], ["O", 0.0791, 0.9996, 0.4258], ["O", 0.7192, 0.1297, 0.6235], ["O", 0.9148, 0.6033, 0.8094], ["O", 0.9811, 0.3763, 0.9952], ["In", 0.7177, 0.25, 0.2604], ["O", 0.8148, 0.5465, 0.0785], ["O", 0.5627, 0.5409, 0.1867], ["O", 0.8661, 0.8449, 0.7474], ["In", 0.2469, 0.1409, 0.8901], ["In", 0.0882, 0.5732, 0.5947], ["Hf", 0.6719, 0.6831, 0.1508], ["O", 0.6774, 0.0045, 0.006], ["O", 0.4778, 0.464, 0.7345], ["O", 0.256, 0.3069, 0.3436], ["In", 0.6189, 0.5054, 0.6182], ["O", 0.6888, 0.7337, 0.9789], ["N", 0.7003, 0.6383, 0.7117], ["N", 0.6964, 0.6763, 0.3364], ["O", 0.9122, 0.2782, 0.7051], ["In", 0.0394, 0.7149, 0.8849]]}, "structure_after_r2scan": {"lattice_angstrom": [[11.449, 0.054, -0.18], [0.054, 11.595, 0.177], [-0.18, 0.177, 11.599]], "sites_fractional": [["N", 0.3412, 0.5869, 0.3539], ["O", 0.439, 0.8467, 0.9306], ["In", 0.2307, 0.3581, 0.6441], ["In", 0.3473, 0.0736, 0.6245], ["Hf", 0.3642, 0.5871, 0.7881], ["O", 0.132, 0.443, 0.4859], ["O", 0.115, 0.3819, 0.1859], ["Hf", 0.449, 0.0436, 0.3186], ["Hf", 0.399, 0.8698, 0.0953], ["O", 0.3874, 0.5148, 0.9488], ["Hf", 0.4897, 0.2936, 0.7513], ["O", 0.4033, 0.2653, 0.0519], ["O", 0.8077, 0.9893, 0.4412], ["Hf", 0.7864, 0.9741, 0.6378], ["Hf", 0.9747, 0.217, 0.0802], ["Hf", 0.7656, 0.2237, 0.7817], ["In", 0.2481, 0.5807, 0.0386], ["O", 0.3596, 0.0253, 0.7938], ["Hf", 0.2907, 0.8628, 0.8122], ["O", 0.9249, 0.4827, 0.3181], ["O", 0.2339, 0.6776, 0.8633], ["O", 0.8359, 0.1005, 0.2088], ["In", 0.737, 0.5964, 0.8835], ["In", 0.0351, 0.1581, 0.6476], ["O", 0.0831, 0.1102, 0.8177], ["O", 0.8306, 0.0588, 0.7959], ["O", 0.0694, 0.5926, 0.0237], ["Hf", 0.9826, 0.494, 0.1462], ["O", 0.598, 0.2094, 0.8626], ["O", 0.7765, 0.8377, 0.2121], ["O", 0.283, 0.9048, 0.2403], ["O", 0.9418, 0.7671, 0.4836], ["O", 0.1877, 0.7504, 0.4621], ["O", 0.7834, 0.4013, 0.8443], ["In", 0.6144, 0.8829, 0.8955], ["In", 0.5786, 0.7696, 0.6443], ["In", 0.9214, 0.3723, 0.4674], ["O", 0.6186, 0.4771, 0.9652], ["O", 0.1043, 0.4478, 0.7308], ["O", 0.9931, 0.0413, 0.0354], ["O", 0.6248, 0.9217, 0.7222], ["Hf", 0.9744, 0.971, 0.8604], ["O", 0.0229, 0.2159, 0.4589], ["O", 0.3326, 0.0512, 0.4487], ["N", 0.3199, 0.279, 0.7861], ["O", 0.1566, 0.2073, 0.0397], ["In", 0.3443, 0.6696, 0.5173], ["In", 0.8746, 0.6325, 0.3875], ["O", 0.2757, 0.5498, 0.6399], ["O", 0.2334, 0.9075, 0.6428], ["In", 0.1651, 0.0217, 0.1377], ["O", 0.4809, 0.0224, 0.1488], ["O", 0.2867, 0.7342, 0.1072], ["O", 0.5339, 0.7779, 0.1608], ["O", 0.4082, 0.7445, 0.7306], ["Hf", 0.1868, 0.1476, 0.3936], ["Hf", 0.9173, 0.0996, 0.368], ["N", 0.6294, 0.2961, 0.1112], ["Hf", 0.0858, 0.868, 0.547], ["O", 0.5985, 0.4172, 0.4579], ["N", 0.7967, 0.2423, 0.421], ["In", 0.5356, 0.5722, 0.3604], ["O", 0.476, 0.2052, 0.6026], ["O", 0.2915, 0.1257, 0.2406], ["O", 0.7372, 0.8172, 0.5546], ["O", 0.2706, 0.9871, 0.0003], ["O", 0.5515, 0.9145, 0.3803], ["O", 0.327, 0.4501, 0.162], ["O", 0.1029, 0.602, 0.2533], ["O", 0.6567, 0.3322, 0.6663], ["Hf", 0.6289, 0.2463, 0.5078], ["In", 0.9609, 0.4217, 0.8186], ["Hf", 0.265, 0.2817, 0.1573], ["In", 0.8322, 0.9546, 0.0894], ["O", 0.5556, 0.1697, 0.3616], ["O", 0.1193, 0.8726, 0.8486], ["Hf", 0.7662, 0.3767, 0.0202], ["In", 0.2342, 0.7327, 0.2805], ["O", 0.0617, 0.1379, 0.2451], ["Hf", 0.2089, 0.4723, 0.3268], ["O", 0.9035, 0.5389, 0.5549], ["Hf", 0.8623, 0.707, 0.6538], ["O", 0.9729, 0.9911, 0.629], ["O", 0.8733, 0.33, 0.1688], ["O", 0.0512, 0.7276, 0.6745], ["Hf", 0.7089, 0.8519, 0.377], ["In", 0.5624, 0.1451, 0.0372], ["O", 0.9258, 0.8442, 0.9749], ["Hf", 0.4947, 0.4286, 0.0732], ["O", 0.8324, 0.2154, 0.9651], ["N", 0.521, 0.653, 0.5253], ["O", 0.2044, 0.1862, 0.5776], ["O", 0.0752, 0.9985, 0.423], ["O", 0.7156, 0.1326, 0.623], ["O", 0.9151, 0.6059, 0.8132], ["O", 0.9745, 0.3828, 0.9962], ["In", 0.72, 0.2523, 0.2585], ["O", 0.8141, 0.5474, 0.0778], ["O", 0.5692, 0.5388, 0.1846], ["O", 0.8665, 0.8446, 0.7493], ["In", 0.2502, 0.1458, 0.8903], ["In", 0.09, 0.5762, 0.5981], ["Hf", 0.6747, 0.6851, 0.1525], ["O", 0.6753, 0.005, 0.0037], ["O", 0.4811, 0.4675, 0.7328], ["O", 0.2578, 0.3035, 0.3458], ["In", 0.6192, 0.5091, 0.617], ["O", 0.6855, 0.7368, 0.9792], ["N", 0.7005, 0.6394, 0.7114], ["N", 0.7025, 0.6726, 0.3392], ["O", 0.914, 0.2831, 0.6931], ["In", 0.0402, 0.7137, 0.8886]]}, "run_times": ["r²SCAN and HSE06 on the channel's crystal in our DFT code (4 atoms): 11 s on 16 vCPUs (Intel Xeon).", "melt, quench and vibrations of the glass with PET-MAD, 6 runs (112 atoms): 1,562 to 2,369 s each on 4 vCPUs (AMD EPYC, Intel Xeon).", "r²SCAN relaxation of the glass in our DFT code, 6 runs (112 atoms): 341 to 787 s each on 16 vCPUs (Intel Xeon).", "levels of the glass in our DFT code, once with HSE06 and twice with dielectric-dependent PBE0, 6 runs (112 atoms): 690 to 1,390 s each on 16 vCPUs (Intel Xeon).", "melt and quench of the insulator on the channel with PET-MAD, 10 runs (294 atoms): 1,203 to 3,436 s each on 16 vCPUs (AMD EPYC).", "r²SCAN relaxation of the stack in our DFT code, 10 runs (384 atoms): 500 to 1,212 s each on 16 vCPUs (Intel Xeon)."]}